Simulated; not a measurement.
{"formula": "CaZn2Sb2", "space_group": "P-3m1", "property": "orbital make-up of the electronic states", "method": {"name": "r²SCAN+rVV10, with Löwdin's projections of the states", "program": "our DFT code", "known_error": "In our tests on 61 crystals, our DFT code and VASP agreed within 0.05 eV on a centre and 1 point on a share nine times in ten, but another choice of orbitals often changes a share by 10 to 60% of itself, and typically moves a centre by 0.1 eV, or by 0.3 for an early metal's d and 0.7 for a metal's p."}, "notes": ["Our DFT code projects the states on free atoms' orbitals, made orthogonal by Löwdin's method, and our own script averages over energy, so counts and shares are approximate.", "A shell's centre is the mean energy of the middle 80% of its filled states, over all its element's atoms, and its marks are the means around their 10% and 90% points. Its count includes its share of the bonds, so a formally empty shell has one too.", "In our tests against measurement (in arXiv:1505.05245 and arXiv:2007.11150), r²SCAN put the d states of Zn and Cd 1.6 to 3.2 eV too high.", "Energies are from the valence-band top, and states are counted down to −17 eV. A shell may have gaps between its marks, so its centre is a mean and needn't be a level. Weight in a distant band can pull a mark far out, and the centre too.", "The shares of the highest filled and the lowest empty state are means over any states that are degenerate with them. Those within 0.3 eV can differ, since a flatter band nearby can outweigh that state.", "The empty d shell of Ca is projected on for the shares, and not for the counts.", "The d shell of Ca is wide enough to take in part of the neighbours' states, so its weight in the filled states can be too high.", "These states are calculated without spin–orbit coupling, which would split Sb 5p, and could mix or swap the make-up of the band edges.", "The remaining notes are on the crystal's structure and ground state.", "With spin–orbit coupling a gap in r²SCAN+rVV10 is usually too narrow, so it needn't be nearer the real one than the gap without."], "caution": "Some of these results are doubtful; see the notes after them.", "values": {"filled_shells": {"Zn 3d": {"electrons_per_atom": 10.0, "centre_eV": -7.86, "lower_mark_eV": -8.0, "upper_mark_eV": -7.6}, "Sb 5s": {"electrons_per_atom": 1.8, "centre_eV": -9.86, "lower_mark_eV": -10.9, "upper_mark_eV": -5.7}, "Sb 5p": {"electrons_per_atom": 4.8, "centre_eV": -2.92, "lower_mark_eV": -5.6, "upper_mark_eV": -1.3}}, "shares_within_0.3_eV_of_the_valence_band_top_percent": {"Sb 5p": 90, "Ca 3d": 4, "Zn 3d": 3, "the rest": 4}, "shares_within_0.3_eV_of_the_conduction_band_bottom_percent": {"Ca 3d": 17, "Sb 5p": 12, "Sb 5s": 8, "Zn 3d": 1, "the rest": 63}, "shares_of_the_highest_filled_state_percent": {"Sb 5p": 95, "Zn 3d": 3, "the rest": 2}, "shares_of_the_lowest_empty_state_percent": {"Sb 5s": 15, "Sb 5p": 12, "Zn 3d": 1, "the rest": 72}}, "structure": {"cell": {"a": 4.42, "c": 7.414}, "sites": [["Ca", "1a", 0, 0, 0], ["Zn", "2d", "1/3", "2/3", 0.3683], ["Sb", "2d", "1/3", "2/3", 0.7421]], "relaxed_in": "r²SCAN+rVV10", "starting_structure": "a measured one from the Crystallography Open Database"}, "ground_state": {"method": "r²SCAN+rVV10", "program": "our DFT code", "energy_above_hull_meV_per_atom": 0, "magnetic_order": "none"}, "notes_on_the_results": {"notes": ["The rest of the states lies in shells that aren't named, such as most elements' outer s, or in no orbital, as between the atoms. At the conduction-band bottom it is so large that the named shells are a poor description. Most metals' empty p shells aren't projected on, so their neighbours' counts and shares take in part of that weight.", "The remaining notes are on the crystal's structure and ground state.", "In r²SCAN+rVV10, a gap as narrow as this crystal's is often half the real one, or less."]}, "run_times": {"this_property": ["Our DFT code, r²SCAN+rVV10 single point with density of states, 2 runs (5 atoms, 256 k-points, 1,800-point k-mesh for the density of states): 5 to 10 s each on 16 vCPUs.", "Of these, the runs added for the analysis of the shells used 80 vCPU-seconds.", "Of these, the runs added for the analysis of the band edges used 2.7 vCPU-minutes."]}}